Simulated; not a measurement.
{"material": "amorphous SiO₂/largely crystalline HfO₂ with an oxide layer of 75% Al and 25% Gd", "family": "dipole layers between amorphous silica and largely crystalline hafnia", "design": {"dopant": "Al", "codopant": "Gd", "share": 25}, "added_cations_1e14_per_cm2": {"Al": 5.44, "Gd": 1.81}, "method": "Learned potentials made this structure. NEP89 quenched the two films, and PET-MAD relaxed them, and then, with every mass set to 25 u, melted the middle of the stack at 5000 K, held it at 3200 K for 4.5 ps, cooled it to 1400 K in 9 ps and then to 100 K, and relaxed it. r²SCAN in VASP at 420 eV (PAW, Γ point, dipole correction) then relaxed it for up to 12 steps, towards 0.12 eV/Å. Atoms tagged 0 stayed where the potentials put them, and those tagged 2 moved as one body. A threshold shift is the vacuum step of a blank, which is the same stack with a layer of HfO₂, less this stack's. The learned potential is poor for open 4f shells, so it melted Y in place of Gd, and only the DFT relaxation tells the two apart. There Gd is trivalent, with its 4f electrons held in the core, so their levels are left out of the gap. Our DFT code has no PAW file of Eu, Gd or Yb with 4f in the core, so VASP calculated these cells. The undoped ones are our DFT code's.", "check_against_measurements": "This method missed its check: for six elements, differences between mean shifts were 0.32 V off, where 0.25 was allowed and predicting no change gives 0.44. That supports a large change's direction, and not its size. The other quantities are unchecked. Measured with Al alone, in other stacks: +40 mV for each 10¹⁴/cm² (Suarez-Segovia et al., IEEE Electron Device Letters), and +0.12 V for 0.56 nm of its oxide (Zheng et al., IEEE Transactions on Electron Devices, 2022). Measured with Gd alone, in other stacks: about −0.35 V from a cap of unknown dose, though +0.11 V without the gate's silicon overlayer (Caraveo-Frescas et al., Applied Physics Letters, 2012).", "limits": "There is no silicon channel, gate metal or fixed charge, and the layer was put at the interface by hand. The potentials have no explicit long-range electrostatics. PET-MAD's energies favour large dipoles more than r²SCAN's do, so it probably exaggerates differences between layers. The slab's free faces can set its gap. The melt's height is fixed by an assumed volume for each oxide, which the added thickness mostly repeats.", "note": "This is one small glass. Its step scatters from glass to glass by 0.6 to 1.2 V, depending on the layer, so only the mean of many is a prediction. A state's shares are of its weight inside VASP's PAW spheres, and another division would give other shares.", "zero_of_the_shifts": "The blank only adds HfO₂ to HfO₂, which should shift nothing, yet its vacuum step lies 0.26 ± 0.05 V from that of the stack with no layer, for an unknown cause. So the zero of these shifts is unsure by about that much, and those from the blank were mostly more negative than the measured ones. This layer's mean shift is negative from the blank and positive from the stack with no layer, so the calculation doesn't show which way it moves a threshold.", "threshold_shift_of_all_cells_V": {"mean": -0.094, "standard_error": 0.076, "cells": 127, "mean_from_the_stack_with_no_layer": 0.171}, "r2SCAN": {"vacuum_step_hafnia_less_silica_eV": -2.021, "slab_gap_eV": 3.884, "highest_filled_state_shares": {"Si": 0.0, "O": 0.95, "Hf": 0.04, "Al": 0.0, "Gd": 0.0}, "lowest_empty_state_shares": {"Si": 0.0, "O": 0.15, "Hf": 0.85, "Al": 0.0, "Gd": 0.0}, "threshold_shift_V": 0.616, "largest_force_left_eV_per_angstrom": 0.119, "dopants": {"Al": {"effective_coordination_number": 3.94, "oxygen_bond_angstrom": 1.767, "share_of_its_oxygens_on_Si": 0.2, "share_of_its_oxygens_on_Hf": 0.7}, "Gd": {"effective_coordination_number": 5.27, "oxygen_bond_angstrom": 2.322, "share_of_its_oxygens_on_Si": 0.0, "share_of_its_oxygens_on_Hf": 0.8}}, "Si_O_Si_bridges": 46, "oxygens_on_one_Si": 4, "O_O_bonds": 0}, "structure_from_the_learned_potentials": {"cell_angstrom": [10.5, 10.5, 29.0], "elements": "Si O Si O O Si Si O Si O O O O Si O Si O O O O Si O Si O O Si Si Si O O O O Si O O Si O O O Si O O O Si O Si O O O O O O O Si Si O O O O O O O Si Si Si O Si O O Si O O O Hf O O O Hf Hf O Hf O O O O O O O O O O Hf O O O Hf O O O Hf O O O O O Hf O O O Hf O Hf O Hf Hf O Hf O O O O O Hf Hf O Hf Hf O O O Hf O Hf Hf O O Hf O O O Hf O Hf Hf O Al Gd Al O O Gd O O O Al O O O O O Al Al O Al", "tags": "00001100011011111111101000011110101011010100110101001100111000000000110012211121221212212221111111212211222122122122121112221111221221122122211111111111111111111111", "positions_angstrom": [[4.75, 7.036, 8.795], [2.42, 5.132, 6.049], [0.911, 1.338, 6.314], [9.968, 1.146, 5.545], [8.194, 0.576, 12.15], [7.387, 5.678, 9.523], [4.015, 5.354, 6.426], [6.361, 6.863, 9.005], [9.177, 10.267, 5.978], [10.32, 8.135, 10.094], [5.551, 0.616, 12.432], [8.077, 5.046, 8.147], [5.129, 2.707, 10.966], [4.011, 0.167, 12.193], [9.901, 4.68, 12.638], [0.23, 8.325, 11.676], [3.017, 3.723, 10.197], [7.662, 5.835, 13.108], [4.266, 1.153, 9.251], [2.217, 8.75, 9.437], [1.727, 4.567, 9.588], [4.184, 5.686, 8.035], [3.018, 8.252, 10.756], [8.884, 2.545, 8.26], [4.571, 6.675, 5.638], [6.017, 2.934, 6.402], [1.333, 4.062, 6.642], [6.834, 1.351, 11.691], [1.835, 7.94, 11.851], [4.909, 4.572, 12.757], [4.038, 9.319, 11.354], [9.097, 10.41, 7.618], [0.473, 3.591, 12.074], [2.568, 8.235, 5.658], [3.064, 1.304, 11.509], [8.727, 3.839, 7.286], [0.013, 9.867, 12.106], [6.844, 1.035, 10.052], [7.56, 3.459, 6.197], [8.951, 5.924, 12.182], [10.188, 4.301, 6.649], [7.099, 2.888, 12.233], [1.618, 2.688, 5.808], [0.97, 7.788, 9.01], [1.458, 6.195, 9.315], [9.724, 0.72, 11.65], [4.386, 8.223, 7.734], [10.412, 2.064, 12.218], [6.209, 0.022, 7.653], [9.778, 0.758, 10.033], [0.701, 8.116, 7.476], [10.209, 9.089, 5.457], [0.513, 4.012, 10.485], [3.732, 2.267, 10.345], [6.171, 10.5, 6.023], [0.667, 1.459, 7.913], [8.573, 6.063, 10.588], [6.425, 4.759, 10.431], [4.018, 7.087, 10.238], [5.818, 1.536, 5.562], [7.659, 10.104, 5.448], [1.819, 3.884, 8.164], [4.148, 8.184, 6.112], [5.887, 1.155, 8.763], [1.2, 8.951, 6.172], [4.926, 4.071, 6.009], [9.696, 1.158, 8.504], [5.078, 9.391, 5.522], [9.867, 7.274, 12.574], [5.91, 3.918, 11.71], [1.77, 10.483, 6.183], [5.759, 2.565, 7.972], [1.551, 4.347, 19.884], [4.333, 2.555, 23.128], [0.333, 9.559, 21.54], [6.694, 4.339, 19.836], [6.434, 6.25, 17.794], [5.23, 9.54, 19.488], [6.999, 7.805, 22.025], [1.283, 7.824, 19.611], [4.335, 6.054, 23.127], [3.19, 0.806, 23.55], [6.709, 0.801, 19.902], [5.632, 7.804, 23.498], [0.866, 10.046, 17.643], [0.335, 6.057, 21.539], [5.583, 9.558, 21.541], [8.954, 6.497, 18.752], [0.38, 4.305, 23.494], [8.109, 2.555, 21.736], [8.111, 6.056, 21.734], [2.869, 4.282, 17.98], [6.924, 4.112, 15.595], [9.358, 8.229, 16.616], [4.191, 4.278, 19.489], [5.322, 6.077, 19.465], [5.954, 6.757, 15.133], [9.482, 1.134, 19.229], [8.439, 4.306, 23.547], [7.751, 7.859, 17.913], [5.58, 2.557, 21.541], [3.191, 7.806, 23.549], [0.628, 9.18, 14.967], [4.168, 7.773, 20.02], [0.33, 2.554, 21.537], [9.584, 2.554, 23.124], [3.188, 4.306, 23.552], [4.103, 2.407, 17.712], [5.63, 4.304, 23.497], [9.587, 9.554, 23.128], [1.518, 0.779, 19.873], [9.584, 6.054, 23.125], [0.383, 0.806, 23.497], [5.45, 2.925, 16.079], [1.748, 4.306, 22.024], [2.861, 9.556, 21.737], [2.754, 0.781, 18.052], [5.583, 6.055, 21.54], [6.686, 7.812, 19.856], [8.759, 9.317, 18.931], [1.591, 2.593, 17.881], [8.441, 0.807, 23.552], [4.335, 9.556, 23.126], [6.998, 0.806, 22.026], [3.588, 6.406, 18.01], [0.069, 9.786, 19.439], [4.155, 6.473, 15.788], [5.544, 1.035, 15.594], [2.858, 2.556, 21.739], [2.862, 6.054, 21.738], [5.432, 2.547, 19.429], [5.631, 0.807, 23.499], [1.747, 0.805, 22.022], [0.205, 5.853, 19.276], [4.21, 0.847, 19.593], [8.11, 9.556, 21.744], [1.75, 7.806, 22.023], [6.457, 9.55, 17.826], [8.441, 7.803, 23.551], [0.382, 7.807, 23.496], [6.997, 4.306, 22.023], [9.644, 4.054, 18.908], [7.821, 0.617, 18.06], [0.329, 2.588, 19.438], [3.501, 9.375, 18.234], [3.367, 4.178, 13.576], [0.198, 6.804, 15.627], [2.333, 9.487, 15.064], [6.789, 2.479, 17.811], [4.259, 4.555, 16.561], [7.92, 4.591, 17.673], [2.91, 8.019, 15.714], [1.882, 3.738, 12.788], [2.951, 5.588, 14.524], [10.151, 9.787, 16.297], [3.925, 2.76, 14.56], [8.94, 0.507, 16.478], [2.773, 0.442, 16.007], [1.11, 5.692, 17.487], [3.387, 10.326, 13.691], [7.307, 5.677, 14.806], [2.902, 7.834, 18.787], [8.806, 5.801, 15.828], [3.986, 1.039, 14.875]]}, "structure_after_r2SCAN": {"cell_angstrom": [10.5, 10.5, 29.0], "elements": "Si O Si O O Si Si O Si O O O O Si O Si O O O O Si O Si O O Si Si Si O O O O Si O O Si O O O Si O O O Si O Si O O O O O O O Si Si O O O O O O O Si Si Si O Si O O Si O O O Hf O O O Hf Hf O Hf O O O O O O O O O O Hf O O O Hf O O O Hf O O O O O Hf O O O Hf O Hf O Hf Hf O Hf O O O O O Hf Hf O Hf Hf O O O Hf O Hf Hf O O Hf O O O Hf O Hf Hf O Al Gd Al O O Gd O O O Al O O O O O Al Al O Al", "tags": "00001100011011111111101000011110101011010100110101001100111000000000110012211121221212212221111111212211222122122122121112221111221221122122211111111111111111111111", "positions_angstrom": [[4.75, 7.036, 8.795], [2.42, 5.132, 6.049], [0.911, 1.338, 6.314], [9.968, 1.146, 5.545], [8.23, 0.68, 12.17], [7.42, 5.718, 9.501], [4.015, 5.354, 6.426], [6.361, 6.863, 9.005], [9.177, 10.267, 5.978], [10.316, 8.18, 10.076], [5.575, 0.682, 12.427], [8.077, 5.046, 8.147], [5.132, 2.756, 10.908], [4.02, 0.273, 12.249], [9.753, 4.733, 12.585], [0.233, 8.392, 11.647], [2.992, 3.739, 10.196], [7.605, 6.132, 13.071], [4.268, 1.147, 9.259], [2.217, 8.768, 9.448], [1.71, 4.582, 9.58], [4.184, 5.686, 8.035], [3.019, 8.299, 10.781], [8.884, 2.545, 8.26], [4.571, 6.675, 5.638], [6.017, 2.934, 6.402], [1.333, 4.062, 6.642], [6.855, 1.414, 11.688], [1.81, 7.947, 11.833], [4.864, 4.749, 12.579], [3.954, 9.369, 11.51], [9.097, 10.41, 7.618], [0.419, 3.714, 12.076], [2.568, 8.235, 5.658], [3.071, 1.376, 11.518], [8.727, 3.839, 7.286], [0.04, 9.933, 12.089], [6.851, 1.058, 10.056], [7.56, 3.459, 6.197], [8.909, 6.057, 12.169], [10.188, 4.301, 6.649], [7.048, 2.959, 12.245], [1.618, 2.688, 5.808], [0.97, 7.788, 9.01], [1.463, 6.209, 9.306], [9.762, 0.806, 11.663], [4.386, 8.223, 7.734], [10.465, 2.146, 12.243], [6.209, 0.022, 7.653], [9.796, 0.82, 10.048], [0.701, 8.116, 7.476], [10.209, 9.089, 5.457], [0.475, 4.064, 10.472], [3.73, 2.293, 10.321], [6.171, 10.5, 6.023], [0.667, 1.459, 7.913], [8.574, 6.177, 10.566], [6.502, 4.75, 10.383], [4.044, 7.162, 10.249], [5.818, 1.536, 5.562], [7.659, 10.104, 5.448], [1.819, 3.884, 8.164], [4.148, 8.184, 6.112], [5.887, 1.155, 8.763], [1.2, 8.951, 6.172], [4.926, 4.071, 6.009], [9.696, 1.158, 8.504], [5.078, 9.391, 5.522], [9.878, 7.371, 12.588], [5.889, 3.98, 11.644], [1.77, 10.483, 6.183], [5.759, 2.565, 7.972], [1.584, 5.055, 19.85], [4.363, 3.282, 23.081], [0.363, 10.286, 21.493], [6.708, 5.061, 19.801], [6.434, 6.99, 17.769], [5.232, 10.243, 19.458], [7.029, 8.532, 21.978], [1.315, 8.529, 19.567], [4.366, 6.781, 23.08], [3.22, 1.533, 23.503], [6.726, 1.531, 19.886], [5.662, 8.531, 23.45], [0.849, 10.756, 17.613], [0.365, 6.784, 21.492], [5.613, 10.285, 21.494], [9.008, 7.233, 18.675], [0.41, 5.032, 23.447], [8.139, 3.282, 21.689], [8.141, 6.783, 21.687], [2.859, 4.975, 17.969], [6.841, 4.744, 15.606], [9.262, 9.008, 16.572], [4.227, 4.976, 19.441], [5.324, 6.78, 19.426], [5.823, 7.311, 14.978], [9.507, 1.853, 19.218], [8.469, 5.033, 23.5], [7.749, 8.585, 17.925], [5.61, 3.284, 21.494], [3.221, 8.533, 23.502], [0.579, 9.897, 14.969], [4.193, 8.475, 19.954], [0.36, 3.281, 21.49], [9.615, 3.281, 23.077], [3.219, 5.033, 23.505], [4.104, 3.094, 17.707], [5.661, 5.032, 23.45], [9.617, 10.282, 23.081], [1.539, 1.497, 19.84], [9.614, 6.781, 23.078], [0.413, 1.534, 23.45], [5.387, 3.529, 16.056], [1.778, 5.033, 21.977], [2.891, 10.284, 21.69], [2.768, 1.486, 18.034], [5.613, 6.782, 21.493], [6.714, 8.532, 19.836], [8.777, 10.049, 18.916], [1.595, 3.288, 17.86], [8.471, 1.534, 23.505], [4.365, 10.283, 23.079], [7.028, 1.533, 21.979], [3.6, 7.049, 17.99], [0.085, 10.511, 19.407], [4.035, 7.013, 15.605], [5.589, 1.646, 15.591], [2.888, 3.284, 21.692], [2.892, 6.782, 21.69], [5.441, 3.251, 19.405], [5.661, 1.534, 23.452], [1.778, 1.532, 21.975], [0.223, 6.56, 19.249], [4.227, 1.545, 19.567], [8.14, 10.283, 21.696], [1.78, 8.533, 21.976], [6.472, 10.276, 17.825], [8.471, 8.53, 23.504], [0.412, 8.534, 23.448], [7.027, 5.033, 21.976], [9.66, 4.781, 18.94], [7.835, 1.335, 18.07], [0.339, 3.306, 19.41], [3.505, 10.081, 18.217], [3.33, 4.563, 13.452], [0.102, 7.552, 15.597], [2.293, 10.063, 15.143], [6.762, 3.16, 17.798], [4.133, 5.177, 16.445], [7.915, 5.289, 17.634], [2.686, 8.502, 15.754], [1.816, 4.01, 12.783], [3.03, 6.103, 14.237], [10.106, 10.546, 16.273], [3.885, 3.246, 14.558], [8.946, 1.301, 16.491], [2.821, 1.024, 16.023], [1.102, 6.361, 17.47], [3.442, 10.682, 13.798], [7.216, 6.262, 14.748], [2.922, 8.513, 18.709], [8.691, 6.526, 15.769], [4.044, 1.528, 14.851]]}, "run_times": ["melt and quench of 2 cells with the learned potential PET-MAD, 64 runs (164 atoms): 2,095 to 5,584 s each on 4 vCPUs (AMD EPYC, Intel Xeon).", "r²SCAN relaxation in VASP, 128 runs (164 atoms): 663 to 18,390 s each on 16 vCPUs (AMD EPYC, Intel Xeon).", "HSE06 single point in VASP, 4 runs (164 atoms): 1,049 to 1,639 s each on 16 vCPUs (AMD EPYC, Intel Xeon)."]}